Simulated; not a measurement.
{"formula": "PrPdSb", "space_group": "P6_3/mmc", "property": "optical response and colour of a metal", "method": {"name": "r²SCAN", "program": "our DFT code", "known_error": "In our tests on 21 metals, its reflectance near 633 nm missed the measured one by 4 percentage points in the median, but by 19 to 28 in copper, TiN and AuAl₂, and in an earlier test by 38 in VN."}, "notes": ["The spectrum is that of independent particles, without local fields or spin–orbit coupling. The free electrons' damping isn't calculated, but taken as 0.1 eV. The transitions between bands are smeared by 0.1 eV, and their lifetimes, which would smooth peaks and dips, are left out.", "A reflectance is a flat surface's at normal incidence, and the colour is that of its mirror reflection in daylight. They and ε are means over polarisations. The film is free-standing and has that mean ε, and the sunlight is AM1.5G. The sphere is far smaller than the wavelength, and a value for a range is a mean over photon energy. The dip is the lowest clear local minimum from 390 to 750 nm, and its place is only rough.", "The 4f electrons of Pr are held in the core, so every transition from or to them is missing.", "The lowest plasmon is taken as the first energy at which ε₁ rises through zero with an ε₂ under 2, or under 5 if that zero is sharp. The strongest peak of energy loss can lie far higher. Over 8 eV ε₁ often grazes zero, so the plasmon can be many eV wide, and another zero could have counted. Its energy hasn't been tested against measurement.", "The remaining notes are on the crystal's structure and ground state.", "A real form can lie above another if it is made at high pressure or temperature. DFT can also misrank two forms, as r²SCAN puts rutile above anatase, and hcp Co above bcc.", "Pr is calculated as trivalent, with its 4f electrons held in the core, so their moment and levels are left out. Its PAW file is pslibrary's, regenerated with an added f projector that was set by agreement with VASP.", "The ground state's values with spin–orbit coupling are our DFT code's without it, plus the changes that VASP finds in r²SCAN, since our DFT code can't add it with our PAW files that hold 4f electrons in the core."], "values": {"unscreened_plasma_energy_of_free_electrons_eV": 1.86, "least_unscreened_plasma_energy_over_polarisations_eV": 1.18, "polarisation_of_plasmon_and_onset": "across c", "lowest_plasmon_eV": 13.21, "interband_onset_eV": null, "reflectance_percent": {"450 nm": 38, "550 nm": 44, "633 nm": 51, "650 nm": 52}, "permittivity_at_633_nm": {"ε1": 1.2, "ε2": 19}, "dip_in_reflectance": {"wavelength_nm": 480, "reflectance_percent": 37}, "interband_ε2": {"0.5 eV": 2.4, "0.75 eV": 1.7, "1 eV": 3.6, "1.25 eV": 39, "1.5 eV": 28, "2 eV": 18, "3 eV": 13, "5 eV": 8.7}, "colour_CIELAB": {"L*": 73, "a*": 5, "b*": 8, "C*": 9}, "sunlight_absorbed_by_an_opaque_piece_percent": 52, "daylight_through_a_10_nm_film_percent": 33, "width_of_hyperbolic_range_eV": 0.1, "absorption_of_a_small_sphere_in_water_um2_per_um3": {"400 to 700 nm": 15, "700 to 1350 nm": 3.3}, "mean_interband_ε2_from_800_to_2500_nm": 15}, "structure": {"cell": {"a": 4.597, "c": 8.149}, "sites": [["Pr", "2a", 0, 0, 0], ["Pd", "2c", "1/3", "2/3", 0.25], ["Sb", "2d", "1/3", "2/3", 0.75]], "relaxed_in": "r²SCAN", "starting_structure": "a calculated one from the Materials Project"}, "ground_state": {"method": "r²SCAN", "program": "our DFT code", "energy_above_hull_meV_per_atom": 16, "magnetic_order_without_4f_moments": "none"}, "notes_on_the_results": {"notes": ["The free electrons' plasma energy is 1.86 eV (2.1 across c and 1.2 along c). The plasmon is given for light polarised across c, where the crystal conducts best. That polarisation's ε₁ first rises through zero at 0.49 eV, but with an ε₂ of 7.0 that is too damped to count as a plasmon. The lowest zero that is sharp, or has little loss, is the plasmon at 13.21 eV.", "Up to 8 eV, the mean ε₂ of the transitions between bands has local peaks of 38 at 1.3 eV and 13 at 3.2 eV. For light polarised across c, the ε₂ of the transitions between bands is already over 1 at 0.3 eV, the lowest energy that is looked at, so no onset is given. A clear window, in which it stays under 1 just above the plasmon, is looked for only where the plasmon lies under 5 eV.", "At 633 nm, depending on the polarisation, it reflects 54% across c and 45% along c, a contrast of 10 points by the unrounded values.", "The absorption of a small sphere of it in water has no strong, clear peak between 0.5 and 5 eV, but rises to 52 μm² per μm³ by 5 eV. The sphere's plasmon needs ε₁ near −3.5 and a small ε₂.", "From 0.3 eV, the lowest energy that is looked at, to 0.40 eV the crystal is hyperbolic: ε₁ is negative for one polarisation and positive for another, and in both larger in size than ε₂. The loss matters least at 0.32 eV, where ε is −30 + 25i across c and 12 + 4.9i along c. Its upper end is set by the negative ε₁, and just beyond it ε is −11 + 11i across c.", "The remaining notes are on the crystal's structure and ground state.", "The crystal lies 16 meV per atom above another structure of this formula, one built by analogy with a form of PrPdBi, in space group F-43m."]}, "run_times": {"this_property": ["Our DFT code, r²SCAN single point with independent-particle optics (6 atoms, 600 k-points, 62 empty bands): 15 min on 4 vCPUs (AMD EPYC)."]}}